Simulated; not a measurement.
{"formula": "Mg2Au5Ga", "space_group": "I4/mmm", "property": "Mössbauer parameters", "of": {"nucleus": "197Au"}, "method": {"name": "r²SCAN", "program": "dft", "known_error": "Those of linear gold(I) were 11 to 38% too small, and those of square-planar gold(III) up to 1.9 mm/s off, most of all where the measured one is near zero."}, "notes": ["Spin–orbit coupling is left out, which can move the gradients at and beside Au. In our tests it moved some heavy elements' by next to nothing, and Bi's in Bi₂Se₃ by over half."], "caution": "Some of these results are doubtful; see the notes after them.", "values": {"sites": {"Au1": {"isomer_shift_mm_per_s": null, "quadrupole_splitting_mm_per_s": -0.26, "Vzz_1e21_V_per_m2": -2.42, "asymmetry": 0, "Vzz_axis": "along c"}, "Au2": {"isomer_shift_mm_per_s": null, "quadrupole_splitting_mm_per_s": -1.37, "Vzz_1e21_V_per_m2": -11.8, "asymmetry": 0.75, "Vzz_axis": "at 15° to its shortest bond (to Au)"}}}, "structure": {"cell": {"a": 6.022, "c": 7.591}, "sites": [["Mg", "4c", 0, 0.5, 0], ["Au", "2a", 0, 0, 0], ["Au", "8f", 0.25, 0.25, 0.25], ["Ga", "2b", 0, 0, 0.5]], "relaxed_in": "r²SCAN", "starting_structure": "a calculated one from the Alexandria database"}, "ground_state": {"method": "r²SCAN", "program": "dft", "energy_above_hull_meV_per_atom": 64, "magnetic_order": "none"}, "notes_on_the_results": {"notes": ["The parameters are for atoms at rest. Velocities are for the γ ray of 77.3 keV. The splitting has the sign of eQVzz, for the ground level's tabulated quadrupole moment Q of +547 mb (Stone, IAEA, INDC(NDS)-0833, 2021). A site's number counts its element's sites in the structure's order.", "At Au1 the isomer shift comes out as +0.27 mm/s.", "At Au2 the isomer shift comes out as +2.18 mm/s.", "At Au2, a coarser mesh of k-points changes the quadrupole splitting by 0.07 mm/s.", "By Löwdin's projections in the DFT code, Au1's d orbitals hold 9.77 electrons, and dxy + dx²−y² − (dxz + dyz)/2 − dz² is +0.02, with z along the axis of Vzz; Au2's d orbitals hold 9.75 electrons, and dxy + dx²−y² − (dxz + dyz)/2 − dz² is 0.00, with z along the axis of Vzz. These counts move charge from anions to cations, so they compare only between sites with like neighbours, and to about 0.03 electron. A positive imbalance makes Vzz more positive, but uneven p orbitals, which aren't counted, often outweigh it.", "The isomer shift is against a source in Pt, from the density at the nucleus by a straight line that is fitted to the measured shifts of 12 sites. It misses those by nearly a fifth of their range, so the shift isn't given as a value.", "The remaining notes are on the crystal's structure and ground state.", "Another structure of this formula, one from Alexandria in space group Pbam, lies 30 meV per atom below the crystal."]}, "run_times": {"this_property": ["r²SCAN single point with electric field gradients (8 atoms, 15×15×15 k-mesh): 85 s on 4 vCPUs (Intel Xeon).", "r²SCAN single point with electric field gradients on a coarser k-mesh as a check (8 atoms, 11×11×11 k-mesh): 69 s on 4 vCPUs (Intel Xeon).", "r²SCAN single point (8 atoms, 9×9×9 k-mesh): 29 s on 4 vCPUs (Intel Xeon).", "Together these used 12 vCPU-minutes."]}}